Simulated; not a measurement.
{"formula": "MgFe2PdO6", "space_group": "R3", "property": "orbital make-up of the electronic states", "method": {"name": "r²SCAN+U (U = 2.5 eV on Fe), with Löwdin's projections of the states", "program": "our DFT code", "known_error": "In our tests on eleven compounds of Cr to Ni, VASP's U, which acts on other orbitals than our DFT code's, gave the d states 1 to 9 points more of the valence edge, in one made the lowest empty state another band's, and moved the d states' centre up by up to 0.4 eV and the anion's p down by up to 0.6 in the five where those were compared, while another choice of orbitals often changes a share by 10 to 60% of itself."}, "notes": ["Our DFT code projects the states on free atoms' orbitals, made orthogonal by Löwdin's method, and our own script averages over energy, so counts and shares are approximate.", "A shell's centre is the mean energy of the middle 80% of its filled states, over all its element's atoms, and its marks are the means around their 10% and 90% points. Its count includes its share of the bonds, so a formally empty shell has one too.", "What a shell has below the lowest energy that is counted, as in the 2s bands of N, O and F, is left out, so its count can be short.", "Energies are from the valence-band top, and states are counted down to −12 eV. A shell may have gaps between its marks, so its centre is a mean and needn't be a level. Weight in a distant band can pull a mark far out, and the centre too.", "The U lowers the filled states of the shell that it acts on and raises the empty ones, so these figures depend on its size.", "The shares of the highest filled and the lowest empty state are means over any states that are degenerate with them. Those within 0.3 eV can differ, since a flatter band nearby can outweigh that state.", "The rest of the states lies in shells that aren't named, such as most elements' outer s, or in no orbital, as between the atoms. Most metals' empty p shells aren't projected on, so their neighbours' counts and shares take in part of that weight.", "The remaining notes are on the crystal's structure and ground state.", "In our tests on oxides, the gap in r²SCAN with a U missed measured ones by 0.5 eV on average, and was about as often too wide as too narrow.", "r²SCAN+U can choose the wrong magnetic order, or give one to a crystal that really has none."], "values": {"filled_shells": {"Fe 3d": {"electrons_per_atom": 5.6, "centre_eV": -5.72, "lower_mark_eV": -7.2, "upper_mark_eV": -1.9}, "Pd 4d": {"electrons_per_atom": 7.9, "centre_eV": -3.66, "lower_mark_eV": -6.2, "upper_mark_eV": -0.7}, "O 2p": {"electrons_per_atom": 5.1, "centre_eV": -2.92, "lower_mark_eV": -6.0, "upper_mark_eV": -0.7}}, "shares_within_0.3_eV_of_the_valence_band_top_percent": {"O 2p": 70, "Pd 4d": 15, "Fe 3d": 12, "the rest": 3}, "shares_within_0.3_eV_of_the_conduction_band_bottom_percent": {"O 2p": 33, "Pd 4d": 31, "Fe 3d": 29, "the rest": 6}, "shares_of_the_highest_filled_state_percent": {"O 2p": 72, "Fe 3d": 14, "Pd 4d": 12, "the rest": 2}, "shares_of_the_lowest_empty_state_percent": {"Pd 4d": 32, "O 2p": 31, "Fe 3d": 31, "the rest": 7}}, "structure": {"cell": {"a": 5.089, "c": 13.796}, "sites": [["Mg", "3a", 0, 0, 0], ["Fe", "3a", 0, 0, 0.2067], ["Fe", "3a", 0, 0, 0.493], ["Pd", "3a", 0, 0, 0.6968], ["O", "9b", 0.03, 0.3561, 0.7712], ["O", "9b", 0.0375, 0.6759, 0.2694]], "relaxed_in": "r²SCAN+U (U = 2.5 eV on Fe)", "starting_structure": "a calculated one, made by putting other elements into a structure from the Materials Project or the Crystallography Open Database and relaxing it with the learned potential PET-OMat"}, "ground_state": {"method": "r²SCAN+U", "program": "our DFT code", "energy_above_hull_meV_per_atom": 34, "magnetic_order": "antiferromagnetic"}, "run_times": {"this_property": ["Our DFT code, r²SCAN+U single point with density of states (20 atoms, 6×6×6 k-mesh, 13×13×13 k-mesh for the density of states, spin-polarised): 2.1 min on 16 vCPUs (AMD EPYC)."]}}